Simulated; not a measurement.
{"material": "amorphous Si₇₀Y₁₆B₁₄ oxide", "nominal_atomic_percent": {"B": 4.91, "O": 64.91, "Si": 24.56, "Y": 5.61}, "how_its_cells_were_made": "The learned potential PET-MAD-S 1.6 cooled 6 melts of about 98 atoms (starting temperature 4200 to 4500 K) at 110 to 120 K/ps, with its pressure corrected to DFT's, to 45% of their starting temperature, and then to 300 K in a few ps. VASP, in r²SCAN+rVV10 without spin, then relaxed each glass's atoms and volume at 0 K. Springs kept the hot anions from pairing. So fast a quench leaves more disorder than a real glass has, and the composition may really crystallise or unmix.", "cell": "Number 2 of 6. One cell's values scatter about the glass's.", "atoms_in_the_cell": {"B": 4, "O": 63, "Si": 24, "Y": 6}, "structure": {"method": "A learned potential's quench, last relaxed in r²SCAN+rVV10 by our DFT code.", "cubic_cell_side_angstrom": 11.179, "positions_angstrom": {"B": [[5.09, 4.8, 0.99], [7.07, 9.74, 2.02], [6.27, 8.86, 7.0], [10.89, 2.01, 1.44]], "O": [[7.25, 10.05, 9.61], [5.99, 10.18, 7.32], [8.49, 4.45, 3.1], [10.19, 2.93, 2.14], [10.54, 5.97, 0.5], [10.46, 0.48, 9.15], [4.86, 3.54, 1.26], [3.35, 5.42, 4.89], [7.02, 8.57, 5.93], [10.85, 0.25, 6.54], [6.26, 1.44, 4.79], [3.71, 2.33, 4.86], [0.81, 7.82, 10.57], [3.36, 9.32, 0.71], [9.52, 8.87, 10.3], [3.23, 8.48, 3.79], [1.15, 10.47, 10.71], [6.25, 5.44, 0.63], [2.3, 4.01, 2.4], [7.24, 10.52, 3.16], [10.96, 5.13, 4.07], [7.87, 6.1, 7.55], [1.19, 10.04, 3.07], [10.26, 6.63, 9.14], [7.93, 1.83, 2.86], [1.71, 6.52, 1.57], [8.46, 11.09, 7.54], [10.01, 4.74, 6.71], [10.81, 4.13, 9.79], [7.27, 7.59, 10.68], [5.53, 6.64, 3.87], [4.23, 2.59, 9.31], [9.57, 2.35, 7.42], [1.64, 1.4, 3.76], [1.67, 9.87, 5.59], [8.4, 5.19, 10.34], [5.54, 2.94, 6.83], [10.97, 0.72, 1.92], [1.78, 0.24, 8.34], [0.16, 9.26, 8.51], [3.75, 1.16, 7.54], [10.01, 7.45, 6.71], [9.54, 2.77, 4.81], [3.43, 0.42, 10.31], [5.4, 0.92, 2.38], [6.02, 5.71, 9.2], [1.93, 4.5, 11.01], [8.54, 6.06, 5.07], [0.69, 2.92, 6.07], [9.38, 6.94, 2.94], [0.46, 2.35, 0.37], [1.71, 2.5, 9.3], [3.98, 5.73, 1.12], [5.61, 4.06, 4.48], [9.51, 9.18, 4.07], [10.99, 8.35, 1.71], [6.38, 1.2, 8.59], [6.27, 8.65, 2.19], [5.46, 5.77, 6.46], [2.42, 0.51, 1.49], [7.86, 9.85, 0.91], [5.87, 7.91, 7.89], [0.55, 7.96, 4.25]], "Si": [[2.46, 5.09, 1.23], [6.99, 5.99, 10.48], [0.61, 10.73, 9.21], [10.74, 8.12, 9.56], [9.46, 5.54, 3.78], [1.2, 0.38, 2.61], [2.66, 10.64, 0.18], [0.42, 7.16, 0.81], [5.09, 2.04, 8.08], [10.27, 3.21, 6.22], [5.27, 2.67, 5.25], [9.98, 5.44, 10.23], [9.02, 2.92, 3.27], [9.82, 0.79, 7.67], [4.95, 5.53, 4.91], [7.95, 9.06, 10.66], [6.27, 6.34, 7.71], [2.96, 1.42, 9.08], [10.44, 8.19, 3.22], [7.01, 10.94, 8.29], [6.68, 0.89, 3.3], [1.83, 9.05, 4.2], [9.16, 6.12, 6.61], [0.93, 3.37, 10.39]], "Y": [[3.73, 2.16, 2.46], [4.24, 7.86, 2.07], [1.91, 0.93, 6.05], [1.69, 4.2, 4.5], [7.35, 7.89, 4.05], [10.65, 9.3, 6.03]]}}, "density": {"method": "The volume that VASP's r²SCAN+rVV10 gave after the learned potential's quench.", "known_error": "It was 4% from the measured density (root mean square) in 45 oxide glasses and dense films.", "g_per_cm3": 2.68}, "thermal_conductivity": {"method": "Calculated by the harmonic theory of Allen and Feldman, in r²SCAN+rVV10 without spin, by our plane-wave PAW DFT code. That relaxed the cell's atoms again at its volume, to 0.003 eV/Å, and found its force constants by perturbation theory, at 500 eV and Γ. They were interpolated to 4×4×4 wavevectors, with the long-ranged forces of the Born charges. A mode's diffusivity sums its couplings to the others by the heat flux, and we gave that sum's delta function a Gaussian's standard deviation of 1.5 meV, which is four spacings of the lower half of the modes. The modes have Bose–Einstein statistics, and the structure is frozen at every temperature. Anharmonicity, the long free paths of sound waves, any electrons' heat and a film's interfaces are left out.", "known_error": "It usually reads low, and it failed its check on films. For about 55 bulk oxide glasses at room temperature, it gave a median 0.8 of the measured value, and 0.65 to 1.1 for eight in ten. About a quarter of those were measured as diffusivities, which we multiplied by our own heat capacities. For 19 oxide and nitride films the median was 0.8 too, but that range was 0.5 to 1.6, and it predicted the changes between one laboratory's films no better than assuming none. In–Zn and In–Ga–Zn oxides read 0.45 to 0.75, and no oxide of Hf or Zr could be checked. Other temperatures are nearly unchecked, and the cold values can be much lower still, as Si₃N₄'s was at 100 K.", "at_300_k_w_per_m_k": 0.677, "along_x_y_and_z_at_300_k_w_per_m_k": [0.688, 0.726, 0.619], "by_temperature_w_per_m_k": {"100 K": 0.352, "150 K": 0.477, "200 K": 0.565, "250 K": 0.629, "300 K": 0.677, "400 K": 0.745, "500 K": 0.789, "600 K": 0.818}}, "dielectric_response": {"method": "Perturbation theory in r²SCAN+rVV10 by our DFT code, on a shifted 2×2×2 mesh, with the ions' part from the harmonic modes at Γ. One soft mode can dominate that part in a cell.", "known_error": "These weren't themselves checked against measurements. In 356 oxide cells both constants were a median 2% above those of a method in VASP, whose static constant erred by about 25% against measured oxides. That one was 1.6 to 1.8 times too high for five of nine films with much La or Zr, and only 0.4 to 0.6 of the four highest measured constants, those of Nb₂O₅, SrTa₂O₆, LaLuO₃ and a bismuth borate.", "electronic_dielectric_constant": 2.4, "static_dielectric_constant": 5.64, "mean_born_charges_e": {"B": 2.23, "O": -1.7, "Si": 3.21, "Y": 3.49}}, "run_times": ["r²SCAN+rVV10 relaxation, perturbation theory with a field and Allen–Feldman sums in our DFT code (97 atoms): 447 s on 16 vCPUs (AMD EPYC)."]}